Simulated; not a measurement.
{"formula": "Co2N", "space_group": "Pnnm", "property": "magnetic moments under pressure", "method": {"name": "r²SCAN, from cells of slightly less and more volume with the shape and atoms relaxed, at 0 K", "program": "dft", "known_error": "In our tests of r²SCAN on three strongly magnetic metals, the net moment's fall with pressure was within 12% of the measured one in two of them, but three times too small in YFe₂, and in 29 crystals whose d ln m/d ln V was 1 or more, another meta-GGA found no magnetic order in half, and typically differed by a factor of two in the rest."}, "notes": ["The remaining notes are on the crystal's structure and ground state.", "r²SCAN can give a metal moments that are too large, or that the real one lacks, and can choose the wrong order.", "r²SCAN puts the magnetic metals Cr, Fe and Co too low in energy beside many of their compounds, so this crystal's energy above the hull may be too high."], "caution": "The crystal's structure or ground state is in some doubt; see the notes after the results.", "values": {"log_moment_slope_with_log_volume": 3.93, "hydrostatic_bulk_modulus_GPa": 197}, "structure": {"cell": {"a": 4.297, "b": 4.576, "c": 2.796}, "sites": [["Co", "4g", 0.2603, 0.3274, 0], ["N", "2a", 0, 0, 0]], "relaxed_in": "r²SCAN", "starting_structure": "a measured one from the Crystallography Open Database"}, "ground_state": {"method": "r²SCAN", "program": "dft", "energy_above_hull_meV_per_atom": 197, "magnetic_order": "antiferromagnetic"}, "notes_on_the_results": {"notes": ["With 2% less and more volume (steps of 0.02 in ln V), and the shape and atoms relaxed, in the same magnetic order, the pressure changes by +4.11 and −3.76 GPa, which is a bulk modulus of 197 GPa. Each 1% of volume changes a by 0.36%, b by 0.29% and c by 0.34%.", "The integral of the spin density's size, which is 0.84 μB per atom, changes by −8.32% when squeezed and by +7.39% when stretched, so d ln m/d ln V is 3.93.", "The remaining notes are on the crystal's structure and ground state.", "In its magnetic order, a distortion shifts atoms by up to 0.01 Å, which is averaged out in the structure that is given."]}, "run_times": {"this_property": ["r²SCAN relaxation in a fixed cell, 6 runs (12 atoms, 768 k-points, spin-polarised): from 42 s (1 step) to 1.8 min (3 steps) on 16 vCPUs, summing to 7.9 min."]}}